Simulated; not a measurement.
{"formula": "SrAg2Si2", "space_group": "I4/mmm", "property": "relaxed structure and formation energy", "method": {"name": "r²SCAN", "program": "dft", "known_error": "On alloys and other crystals with few anions or none in our tests, it missed measured formation enthalpies by 0.05 eV per atom and volumes by 1.5% on average."}, "notes": ["A learned potential took the relaxation's first steps, and DFT finished it. No distortion of lower symmetry was looked for, except any that an order of spins or orbitals brings, so the crystal may be unstable against one.", "The hull is built from a list of measured and predicted phases of these elements, in the same method. Most of those were relaxed by a learned potential and then loosely by DFT, which in a few left the potential's cell as it was.", "In our tests the cohesive energies of 22 transition metals missed by 0.4 eV per atom on average, and a compound carries its elements' errors in proportion.", "The states at the Fermi level are averaged over about 0.1 eV.", "The formation energy is relative to fcc Sr (ferromagnetic in r²SCAN, unlike the real metal; the moments lower it by about 8 meV per atom), fcc Ag and diamond Si.", "Our list of phases has no other structure of this formula, so none was compared."], "values": {"formation_energy_eV_per_atom": -0.31, "energy_above_hull_meV_per_atom": 9, "cohesive_energy_eV_per_atom": 3.68, "band_gap_eV": 0.0, "states_at_fermi_level_per_eV_per_atom": 0.28, "unenhanced_sommerfeld_coefficient_mJ_per_K2_per_mol_of_atoms": 0.65, "density_g_per_cm3": 5.91, "volume_Å3_per_atom": 20.21, "magnetic_order": "none", "dimensions_of_bonding": 3, "is_polar": false, "nearest_neighbours_Å": {"Si–Si": 2.33, "Ag–Si": 2.64, "Sr–Si": 3.31}, "neighbours": {"Sr": "8 Si at 3.31 Å and 8 Ag at 3.42 Å", "Ag": "4 Si at 2.64 Å, 4 Ag at 3.10 Å and 4 Sr at 3.42 Å", "Si": "1 Si at 2.33 Å, 4 Ag at 2.64 Å and 4 Sr at 3.31 Å"}, "lowest_mixture_of_other_formulas": [{"formula": "Sr2AgSi3", "space_group": "Fmmm", "share_of_atoms": 0.6, "formation_energy_eV_per_atom": -0.532, "structure_is_by_analogy": true}, {"formula": "Ag", "share_of_atoms": 0.3}, {"formula": "Si", "share_of_atoms": 0.1}], "energy_above_that_mixture_meV_per_atom": 9}, "measured": ["Measured at an unlisted temperature: a = 4.380 Å and c = 10.480 Å (Zeitschrift für Naturforschung B 27, 864, 1972; COD 7209362). The relaxed volume is 0.5% larger. In the measured cell, the relaxed fractional coordinates put every atom within 0.01 Å of its measured place.", "Measured: density 5.94 g/cm³ (ThCr2Si2 type, X-ray density, X-ray diffraction).", "Measured: volume 20.11 Å³/atom (diffraction)."], "structure": {"cell": {"a": 4.386, "c": 10.506}, "sites": [["Sr", "2a", 0, 0, 0], ["Ag", "4d", 0, 0.5, 0.25], ["Si", "4e", 0, 0, 0.3891]], "relaxed_in": "r²SCAN", "before_relaxation": {"source": "a measured one from the Crystallography Open Database", "space_group": "I4/mmm", "cell": {"a": 4.38, "c": 10.48}, "sites": [["Sr", "2a", 0, 0, 0], ["Ag", "4d", 0, 0.5, 0.25], ["Si", "4e", 0, 0, 0.389]]}}, "notes_on_the_results": {"notes": ["The relaxed crystal is itself among the listed phases, one from the Materials Project, and the Materials Project or the COD lists a sample in its space group.", "No lower state came from starting with parallel spins."]}, "run_times": {"relaxation_and_ground_state": ["r²SCAN single point, 5 runs (5 atoms): from 4 s (400 k-points, light settings) to 16 s (400 k-points, spin-polarised, light settings) on 4 vCPUs (AMD EPYC), summing to 47 s.", "r²SCAN relaxation, 2 runs (5 atoms, 4 steps): 16 s (400 k-points) and 27 s (864 k-points) on 4 vCPUs (AMD EPYC).", "r²SCAN single point with band energies (5 atoms, 512 k-points, bands at 199 k-points): 12 s on 4 vCPUs (AMD EPYC).", "Together these used 6.8 vCPU-minutes."]}}